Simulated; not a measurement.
{"formula": "BaAg2SeS", "space_group": "I4cm", "property": "Bader charges", "method": {"name": "r²SCAN+rVV10, with Bader's analysis of the density", "program": "our DFT code", "known_error": "In our tests on over 100 crystals, our DFT code's and VASP's mean charges of an element differed by 0.01 e in the median, and by about 0.3 e at most, in perchlorates, where our DFT code's match a calculation with all the electrons."}, "notes": ["A Bader charge is not an oxidation state: in a salt it's usually smaller, and in an alloy it also counts how the atoms share the space.", "Our own script averages the atoms' charges, and gives any maximum of the density on a bond between two like atoms of a non-metal or metalloid to those atoms.", "The remaining notes are on the crystal's structure and ground state.", "r²SCAN+rVV10 puts Cu's and Ag's filled d levels too high, so such a compound's gap is typically 0.6 to 1.1 eV too narrow, and can close."], "values": {"mean_charges_e": {"Ag": 0.31, "Ba": 1.45, "Se": -1.11, "S": -0.96}, "mean_basin_volumes_Å3": {"Ag": 22.4, "Ba": 27.2, "Se": 36.3, "S": 26.1}}, "structure": {"cell": {"a": 6.479, "c": 12.807}, "sites": [["Ag", "8c", 0.1612, 0.6612, 0], ["Ba", "4a", 0, 0, 0.2119], ["Se", "4b", 0.5, 0, 0.1787], ["S", "4a", 0, 0, 0.449]], "relaxed_in": "r²SCAN+rVV10", "starting_structure": "a calculated one from the Alexandria database"}, "ground_state": {"method": "r²SCAN+rVV10", "program": "our DFT code", "energy_above_hull_meV_per_atom": 79, "magnetic_order": "none"}, "run_times": {"this_property": ["Our DFT code, r²SCAN+rVV10 single point with Bader charges (10 atoms, 147 k-points): 31 s on 4 vCPUs (AMD EPYC)."]}}